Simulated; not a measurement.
{"formula": "CaSn2Sb2", "space_group": "Cmcm", "property": "Mössbauer parameters", "of": {"nucleus": "119Sn"}, "method": {"name": "r²SCAN+rVV10", "program": "dft", "known_error": "In our tests its isomer shifts missed 27 measured ones by 0.12 mm/s on average, and its splittings were typically a quarter off, and too large for tin(II)."}, "notes": ["The parameters are for atoms at rest. Velocities are for the γ ray of 23.87 keV. The splitting has the sign of eQVzz, for the excited level's tabulated quadrupole moment Q of −132 mb (Stone, IAEA, INDC(NDS)-0833, 2021). A site's number counts its element's sites in the structure's order.", "The isomer shift is against CaSnO₃ or SnO₂, from the density at the nucleus by a straight line that is fitted to the measured shifts of 27 sites. How well it ranks similar crystals hasn't been tested.", "Spin–orbit coupling is left out, which can move the gradients at and beside Sn and Sb. In our tests it moved some heavy elements' by next to nothing, and Bi's in Bi₂Se₃ by over half."], "structure": {"cell": {"a": 4.411, "b": 28.065, "c": 4.534}, "sites": [["Ca", "4c", 0, 0.1625, 0.25], ["Sn", "4c", 0, 0.5517, 0.25], ["Sn", "4c", 0, 0.9482, 0.25], ["Sb", "4c", 0, 0.3693, 0.25], ["Sb", "4c", 0, 0.7508, 0.25]], "relaxed_in": "r²SCAN+rVV10", "starting_structure": "a calculated one from the Alexandria database"}, "values": {"sites": {"Sn1": {"isomer_shift_mm_per_s": 2.93, "quadrupole_splitting_mm_per_s": 0.73, "Vzz_1e21_V_per_m2": -8.72, "asymmetry": 0.21, "Vzz_axis": "along a"}, "Sn2": {"isomer_shift_mm_per_s": 2.92, "quadrupole_splitting_mm_per_s": 0.82, "Vzz_1e21_V_per_m2": -9.62, "asymmetry": 0.39, "Vzz_axis": "along c"}}, "mean_isomer_shift_mm_per_s": 2.93}, "ground_state": {"method": "r²SCAN+rVV10", "program": "dft", "energy_above_hull_meV_per_atom": 135, "magnetic_order": "none"}, "notes_on_the_results": {"notes": ["By Löwdin's projections, Sn1's valence shell holds 1.69 s and 2.30 p electrons, of which the p orbital along the axis of Vzz holds 0.83 electrons, and the two across it 0.73 each on average; Sn2's valence shell holds 1.69 s and 2.31 p electrons, of which the p orbital along the axis of Vzz holds 0.85 electrons, and the two across it 0.73 each on average. These counts move charge from anions to cations, so they compare only between sites with like neighbours, and to about 0.03 electron. In our tests an imbalance of under 0.2 electron followed the gradient poorly. In a few test crystals an s electron was worth about +3.6 mm/s of shift, and a p electron −0.4.", "The remaining notes are on the crystal's structure and ground state.", "The crystal lies 135 meV per atom above another structure of this formula, one from Alexandria in space group R-3m."]}, "run_times": {"this_property": ["r²SCAN+rVV10 single point with electric field gradients, 2 runs (10 atoms): 12 s (630 k-points) and 17 s (1,440 k-points) on 16 vCPUs (AMD EPYC).", "r²SCAN+rVV10 single point (10 atoms, 324 k-points): 94 s on 16 vCPUs (Intel Xeon).", "Together these used 33 vCPU-minutes."]}}